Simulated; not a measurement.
{"layers_of": "MeCp", "formula": "C6H7", "series": "Only the coverage changes.", "abbreviations": {"MeCp": "methylcyclopentadienyl, C6H7"}, "face": "Ir(111)", "about": "Part of a network of reactions for the thermal atomic layer deposition of Ir on itself. The slab was cut from the crystal at rev-vdW-DF2's lattice (a = 3.859 Å), and is 11.1 Å thick, with its lowest 67% of atoms held. In rev-vdW-DF2's tests of this slab with Cl, CO and an adatom, a finer k-mesh than the energies' moved an energy of adsorption by up to 0.02 eV (1.0%), a wider cell (where the site was the same) by 0.05 eV (2.3%), and more held layers by 0.06 eV (2.9%), where the percentages are of those energies' mean size.", "method": "Plane-wave PAW DFT in our DFT code. rev-vdW-DF2 made the structures and vibrations, from starts that learned potentials proposed, and r²SCAN+rVV10, optB88-vdW and RPBE are single points on those structures. optB88-vdW is close kin to rev-vdW-DF2, so their agreement shows little. RPBE has no dispersion, so it binds large fragments too weakly, to the slab and to each other. A star marks what is adsorbed. Energies are electronic, with no zero-point energy unless they say so. PET-MAD ran with D3 dispersion. The slab is Ir96, with its lowest 64 atoms held, in a cell of 1.03 nm² by 30 Å, with a dipole correction. Its k-mesh is 2×2 shifted for structures and 3×3 shifted for energies, which are extrapolated from a Gaussian smearing of 0.2 eV. Each energy had a search for lower electronic states. rev-vdW-DF2's also tested for a magnet, and the other methods have spin only where it found one. Each layer is the lowest that was found with every copy whole and touching the slab, and with no atom of the slab over about 1.8 Å from its site. It has to repeat with the cell, so an order that doesn't fit is missed. Copies may not come within bonding distance, of about 1.25 single bonds, except by metal, Si or B atoms, or as bare P. Nothing here tests a layer against breaking up, or against a compound of the film. The cell holds only a few copies, and some counts can't pack evenly in it. So where the binding jumps, and by how much, depends on the cell as well as on the ligand. ", "known_errors": ["Against 9 binding energies of H, O and small molecules on Ru, Rh and Ir, derived from measurements, the mean absolute error was 0.33 eV (29% of the mean size) in rev-vdW-DF2, 0.49 (43%) in r²SCAN+rVV10, 0.33 (29%) in optB88-vdW and 0.29 (25%) in RPBE. In rev-vdW-DF2, all of them were too strong. RPBE's error is mostly that of NH₃ and two alkanes, which it binds too weakly or not at all. In rev-vdW-DF2, 7 differences between them of over 0.2 eV (0.61 on average) were 25% off, and 100% had the right sign. So rev-vdW-DF2 missed our pass mark (0.2 eV and 25%, with differences under 50% off and 85% right in sign). Trends between faces are barely tested. No measured case had a halogen, a precursor or a large ligand, or was on Mo or a compound.", "Against the 7 densest layers seen in vacuum on Ru and Rh, the mean absolute error was 0.10 of a layer (17% of the mean size) in rev-vdW-DF2, 0.14 (23%) in r²SCAN+rVV10, 0.10 (17%) in optB88-vdW and 0.08 (14%) in RPBE. Ours end where one more molecule binds by under 30 kT, partly at assumed temperatures, and Cl's and Br's were 56% and 31% too dense in rev-vdW-DF2, though slow sticking may limit the measured ones. Against 2 measured falls of binding with coverage on Ru, the mean absolute error was 0.18 eV (41% of the mean size) in rev-vdW-DF2, 0.15 (34%) in r²SCAN+rVV10, 0.18 (40%) in optB88-vdW and 0.07 (16%) in RPBE. So rev-vdW-DF2 met our pass mark (20% in the layers, and 0.2 eV and 50% in the falls). No measured case was of a large ligand, or on Mo or a compound.", "For 42 random fragments and faces, a search twice as long from another seed differed by 0.010 eV a copy on average over 216 counts (4% of their mean change with coverage), and 0.24 at worst, where no atom of the slab had moved by over 0.8 Å. Where one had, it was 0.037 eV a copy on average over 69 counts (11% of their mean change with coverage), and 0.23 at worst.", "In 54 random cases with no spin in the narrower cells, VASP's r²SCAN+rVV10 gave the changes in a copy's mean energy with coverage within 0.011 eV of this program's on average (2.4% of their mean size), and 0.05 eV at worst."], "search": "At each count the learned potential PET-MAD began 80 to 96 relaxations, of ordered and random arrangements and of changes to the lowest. Another learned potential also ranked the lowest, with short anneals. DFT relaxed up to 5 of each count, and a lower one may exist.", "reaction": "6 CH4(g) → (MeCp)* + 8.5 H2(g)", "how_to_read": "A further copy's energy is the mean for those added since the row before. Structures have z from the clean slab's highest atom, and leave out H. Distances between copies leave out H.", "clean_face_in_rev-vdW-DF2": {"sides_Å": [[10.91, 0.0], [-5.46, 9.45]], "repeats_of_its_smallest_cell": 16, "work_function_eV": 5.75, "highest_atoms_Å": "Ir 0.00 0.00 -2.18; Ir -1.36 2.36 -2.18; Ir -2.72 4.72 -2.18; Ir -4.09 7.09 -2.18; Ir 2.73 0.00 -2.18; Ir 1.37 2.36 -2.18; Ir 0.00 4.72 -2.18; Ir -1.36 7.09 -2.18; Ir 5.46 0.00 -2.18; Ir 4.10 2.36 -2.18; Ir 2.73 4.72 -2.18; Ir 1.37 7.09 -2.18; Ir 8.19 0.00 -2.18; Ir 6.83 2.36 -2.18; Ir 5.46 4.72 -2.18; Ir 4.10 7.09 -2.18; Ir 0.01 1.57 0.00; Ir -1.35 3.93 0.00; Ir -2.72 6.29 0.00; Ir -4.08 8.66 0.00; Ir 2.74 1.57 0.00; Ir 1.38 3.93 0.00; Ir 0.01 6.29 0.00; Ir -1.35 8.66 0.00; Ir 5.47 1.57 0.00; Ir 4.11 3.93 0.00; Ir 2.74 6.29 0.00; Ir 1.38 8.66 0.00; Ir 8.20 1.57 0.00; Ir 6.83 3.93 0.00; Ir 5.47 6.29 0.00; Ir 4.11 8.66 0.00"}, "layers": [{"copies": 1, "per_nm²": 1.0, "each_further_copy_eV": {"rev-vdW-DF2": 4.09, "r²SCAN+rVV10": 4.54, "optB88-vdW": 4.22, "RPBE": 6.41, "range": "2.32 eV, 48% of their mean size (0.45 eV without RPBE)", "signs": "agree"}, "in_rev-vdW-DF2": {"copies_by_their_bonds": {"C to 1 Ir (×5)": 1}, "bonds_to_the_slab_Å": {"C–Ir": "2.14 to 2.21"}, "mean_bader_charge_e": -0.08, "work_function_eV": 4.63, "largest_move_of_a_slab_atom_Å": 0.18, "structure_Å": "C -4.62 3.63 3.11; C -3.62 4.20 2.13; C -3.41 5.69 2.17; C -2.00 5.99 2.22; C -1.26 4.70 2.22; C -2.23 3.64 2.18"}}, {"copies": 2, "per_nm²": 1.9, "each_further_copy_eV": {"rev-vdW-DF2": 4.43, "r²SCAN+rVV10": 4.93, "optB88-vdW": 4.51, "RPBE": 6.9, "range": "2.47 eV, 48% of their mean size (0.50 eV without RPBE)", "signs": "agree"}, "mean_of_all_copies_eV": {"rev-vdW-DF2": 4.26, "r²SCAN+rVV10": 4.74, "optB88-vdW": 4.36, "RPBE": 6.65}, "in_rev-vdW-DF2": {"copies_by_their_bonds": {"C to 1 Ir (×5)": 2}, "bonds_to_the_slab_Å": {"C–Ir": "2.13 to 2.20"}, "to_the_nearest_other_copy_Å": "3.80", "mean_bader_charge_e": -0.19, "work_function_eV": 4.0, "largest_move_of_a_slab_atom_Å": 0.21, "structure_Å": "C 4.67 8.98 3.09; C 3.66 8.40 2.11; C 3.45 6.91 2.16; C 2.05 6.60 2.22; C 1.30 7.89 2.22; C 2.27 8.95 2.17; C 6.30 3.63 3.12; C 7.30 4.20 2.12; C 8.69 3.64 2.17; C 9.66 4.70 2.22; C 8.92 5.99 2.22; C 7.51 5.69 2.17"}}, {"copies": 3, "per_nm²": 2.9, "each_further_copy_eV": {"rev-vdW-DF2": 5.23, "r²SCAN+rVV10": 5.74, "optB88-vdW": 5.36, "RPBE": 8.21, "range": "2.98 eV, 49% of their mean size (0.51 eV without RPBE)", "signs": "agree"}, "mean_of_all_copies_eV": {"rev-vdW-DF2": 4.58, "r²SCAN+rVV10": 5.07, "optB88-vdW": 4.7, "RPBE": 7.17}, "in_rev-vdW-DF2": {"copies_by_their_bonds": {"C to 1 Ir (×5)": 3}, "bonds_to_the_slab_Å": {"C–Ir": "2.08 to 2.24"}, "to_the_nearest_other_copy_Å": "3.22 to 3.28", "mean_bader_charge_e": -0.28, "work_function_eV": 3.64, "largest_move_of_a_slab_atom_Å": 0.2, "structure_Å": "C 6.85 -1.29 3.22; C 6.87 -0.25 2.12; C 5.71 0.69 2.15; C 6.18 2.05 2.20; C 7.66 2.02 2.20; C 8.07 0.65 2.14; C -2.18 6.02 3.14; C -3.14 6.59 2.11; C -3.32 8.08 2.15; C -4.72 8.40 2.22; C -5.48 7.13 2.22; C -4.53 6.04 2.16; C 0.28 2.54 2.93; C 1.37 3.28 2.23; C 2.75 2.75 2.08; C 3.62 4.00 1.99; C 2.75 5.24 2.05; C 1.39 4.71 2.16"}}, {"copies": 4, "per_nm²": 3.9, "each_further_copy_eV": {"rev-vdW-DF2": 7.84, "r²SCAN+rVV10": 8.54, "optB88-vdW": 7.59, "RPBE": 9.93, "range": "2.34 eV, 28% of their mean size (0.95 eV without RPBE)", "signs": "agree"}, "mean_of_all_copies_eV": {"rev-vdW-DF2": 5.4, "r²SCAN+rVV10": 5.94, "optB88-vdW": 5.42, "RPBE": 7.86}, "in_rev-vdW-DF2": {"copies_by_their_bonds": {"C to 1 Ir (×5)": 2, "C to 1 Ir (×2); C to 2 Ir": 1, "C to 1 Ir": 1}, "bonds_to_the_slab_Å": {"C–Ir": "2.09 to 2.49"}, "to_the_nearest_other_copy_Å": "3.16 to 3.35", "mean_bader_charge_e": -0.23, "work_function_eV": 3.56, "largest_move_of_a_slab_atom_Å": 0.31, "structure_Å": "C 1.15 5.79 3.46; C 0.69 6.70 2.35; C -0.71 6.98 2.16; C -0.95 8.43 2.00; C 0.41 9.04 2.08; C 1.40 8.01 2.21; C 8.25 4.39 3.43; C 8.77 3.46 2.37; C 8.06 2.16 2.20; C 9.04 1.12 2.09; C 10.41 1.71 2.06; C 10.17 3.17 2.23; C 4.41 0.99 4.54; C 4.04 1.83 3.36; C 4.63 3.03 3.06; C 3.81 3.79 2.12; C 2.60 2.97 1.92; C 2.84 1.68 2.53; C 4.07 8.75 4.96; C 4.89 8.06 3.91; C 6.28 8.33 3.66; C 6.73 7.48 2.68; C 5.63 6.58 2.26; C 4.50 7.04 3.07"}}], "denser_layers": "With 5 copies PET-MAD's relaxations left no such layer: two copies came within bonding distance (30 starts); a copy rose out of contact with the slab (2 starts). DFT didn't try that count. Beyond 3 in the cell further copies bind over 3.5 eV more weakly than a lone one in rev-vdW-DF2, so those rows are forced packings. A real layer may saturate well before that.", "whether_the_methods_agree_on_further_copies": {"margin_eV": 0.05, "on_each_member's_sign": {"agree": 4, "disagree": 0}, "on_each_pair's_order": {"agree": 6, "disagree": 0}}, "run_times": ["a search for a fragment's layers with the learned potential PET-MAD (174 atoms): 2,702 s on 16 vCPUs (AMD EPYC).", "anneals by molecular dynamics, and relaxations with a learned potential, and not DFT, 4 runs (109 to 148 atoms): 94 to 156 s each on one shared H100.", "relaxations with a learned potential, and not DFT, 4 runs (109 to 148 atoms): 1 to 3 s each on one shared H100.", "rev-vdW-DF2 relaxation of a slab in our DFT code, 19 runs (96 to 148 atoms): 58 to 362 s each on 16 vCPUs (AMD EPYC).", "rev-vdW-DF2 single point on a slab in our DFT code, with a search for lower electronic states, 6 runs (96 to 148 atoms): 37 to 1,037 s each on 16 vCPUs (AMD EPYC).", "r²SCAN+rVV10 single point on a slab in our DFT code, with a search for lower electronic states, 5 runs (96 to 148 atoms): 276 to 450 s each on 16 vCPUs (AMD EPYC).", "optB88-vdW single point on a slab in our DFT code, with a search for lower electronic states, 5 runs (96 to 148 atoms): 70 to 146 s each on 16 vCPUs (AMD EPYC).", "RPBE single point on a slab in our DFT code, with a search for lower electronic states, 5 runs (96 to 148 atoms): 52 to 122 s each on 16 vCPUs (AMD EPYC)."]}